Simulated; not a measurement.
{"formula": "CeBiOS2", "space_group": "P4/nmm", "property": "lattice thermal conductivity", "of": {"temperature_K": 300}, "method": {"name": "the phonons' Boltzmann equation with three-phonon, four-phonon and isotope scattering but none by electrons or spins, and wave-like tunnelling between branches, on forces from r²SCAN+rVV10", "program": "The DFT code, phono3py 4.13 and FourPhonon 1.3, with our own scripts for the force constants", "known_error": "In our test on six metals, against the lattice's part in published calculations that have the electrons' scattering, three came within 15% and three were about 2 to 4 times too high, and four carbides and nitrides that we checked for their high values were 4 to 9 times too high."}, "notes": ["The crystal is taken as perfectly ordered, and any mixing of its elements on one kind of site, as in a solid solution, would usually lower the conductivity, and greatly if their masses differ widely.", "The conductivity is a mean over directions, for the perfect lattice as it is at 0 K, whether or not that survives to this temperature.", "The force constants were fitted to the forces in 44 randomly displaced supercells, without the long-range forces of Born charges, which need a gap.", "Across weak bonds the value is the least sure: in three layered crystals, other random supercells moved it by 11 to 24%, and the ratio of the best direction to the worst by up to 37%.", "The strongest bonds set the cubic forces' share, which says little of a loosely held atom.", "The carriers' medians are weighted by the heat that each mode carries, and that of the free path needn't be the product of the other two. These medians follow whichever modes still carry the heat, so more scattering can raise them.", "The carriers' speed along a direction is only its part that way, and the figures that name no direction are of the mean.", "Branches are counted from the lowest at each wavevector.", "The phonons' mesh has 845 wavevectors, and a listed mode's share of the heat is that of all its equivalent wavevectors together. The modes nearest Γ also stand for the longer waves that the mesh misses, so their shares, and those of the lowest frequencies, depend on the mesh.", "Tunnelling between branches is in the conductivity, and is left out of the shares of the heat and of the medians.", "An element's sites are numbered in the order in which the structure lists them.", "The heat capacity and the diffusivity too are the vibrations' alone.", "The supercells' electrons are smeared by 0.2 eV, which weakens any anomaly that comes from the Fermi surface.", "Wavevectors q are in the reciprocal axes of the conventional cell.", "The vibrations are calculated without spin–orbit coupling, which can shift them with such heavy atoms.", "The remaining notes are on the crystal's structure and ground state.", "r²SCAN leaves the 4f electron of trivalent Ce at the Fermi level, which can make an insulator a metal. A partly filled 4f shell has several states in r²SCAN, and a calculation can end in one that is up to 0.1 eV per atom above the lowest.", "r²SCAN+rVV10 can give a metal moments that are too large, or that the real one lacks, and can choose the wrong order."], "caution": "Some of these results are doubtful; see the notes after them.", "values": {"conductivity_W_per_m_K": 3.1, "conductivity_by_axis_W_per_m_K": {"a": 4.2, "b": 4.2, "c": 0.68}, "isotopically_pure_conductivity_W_per_m_K": 3.1, "conductivity_in_100_nm_grains_W_per_m_K": 2.8, "conductivity_by_axis_within_one_100_nm_grain_W_per_m_K": {"a": 4.0, "b": 4.0, "c": 0.54}, "frequency_below_which_heat_is_carried_in_100_nm_grains_cm-1": {"50%": 94, "90%": 342}, "percent_of_heat_by_the_lowest_three_branches_in_100_nm_grains": 25, "lattice_thermal_diffusivity_mm2_per_s": 1.7, "isochoric_heat_capacity_MJ_per_m3_K": 1.76, "heat_carriers": {"median_free_path_nm": 4.1, "median_speed_km_per_s": 2.4, "median_lifetime_ps": 1.7, "percent_of_heat_capacity_that_carries_half_the_heat": 13}, "heat_carriers_along_the_best_direction": {"median_speed_km_per_s": 2.1, "median_lifetime_ps": 1.5, "percent_of_heat_capacity_that_carries_half_the_heat": 7.3}, "heat_carriers_along_the_worst_direction": {"median_speed_km_per_s": 1.1, "median_lifetime_ps": 7.9, "percent_of_heat_capacity_that_carries_half_the_heat": 0.36}, "frequency_below_which_heat_is_carried_cm-1": {"50%": 88, "90%": 332}, "percent_of_heat_by_frequency_cm-1": {"0 to 50": 25, "50 to 100": 31, "100 to 150": 12, "150 to 200": 10, "200 to 250": 3, "250 to 300": 4, "300 to 350": 6, "350 to 400": 5, "over 400": 3}, "percent_of_heat_by_branch": {"1": 12, "2": 8, "3": 8, "4": 5, "5": 7, "6": 7, "7 to 30": 54}, "modes_that_carry_the_most_heat": [{"branch": 3, "at": "q = (0, 0, 1/5)", "equivalent_wavevectors": 2, "frequency_cm-1": 16, "speed_km_per_s": 3.3, "lifetime_ps": 54, "percent_of_heat": 1.3}, {"branch": 1, "at": "q = (1/13, 0, 0)", "equivalent_wavevectors": 4, "frequency_cm-1": 10, "speed_km_per_s": 2.0, "lifetime_ps": 44, "percent_of_heat": 1.2}, {"branch": 3, "at": "q = (1/13, 0, 1/5)", "equivalent_wavevectors": 8, "frequency_cm-1": 31, "speed_km_per_s": 4.0, "lifetime_ps": 5.4, "percent_of_heat": 1.0}, {"branch": 1, "at": "q = (1/13, 0, 1/5)", "equivalent_wavevectors": 8, "frequency_cm-1": 16, "speed_km_per_s": 2.1, "lifetime_ps": 16, "percent_of_heat": 0.8}, {"branch": 2, "at": "q = (1/13, 1/13, 1/5)", "equivalent_wavevectors": 8, "frequency_cm-1": 20, "speed_km_per_s": 2.0, "lifetime_ps": 19, "percent_of_heat": 0.8}, {"branch": 3, "at": "q = (1/13, 0, 0)", "equivalent_wavevectors": 4, "frequency_cm-1": 28, "speed_km_per_s": 4.2, "lifetime_ps": 5.2, "percent_of_heat": 0.7}, {"branch": 2, "at": "q = (1/13, 1/13, 0)", "equivalent_wavevectors": 4, "frequency_cm-1": 16, "speed_km_per_s": 2.1, "lifetime_ps": 27, "percent_of_heat": 0.7}, {"branch": 1, "at": "q = (2/13, 0, 1/5)", "equivalent_wavevectors": 8, "frequency_cm-1": 26, "speed_km_per_s": 2.0, "lifetime_ps": 17, "percent_of_heat": 0.6}], "heat_capacity_weighted_anharmonic_linewidth_percent_of_frequency": 4.9, "cubic_forces_at_classical_thermal_displacements_percent_of_harmonic": 19, "four_phonon_percent_of_heat_carrying_phonons_scattering": 9, "tunnelling_percent_of_conductivity": 11}, "structure": {"origin_choice": 2, "cell": {"a": 3.995, "c": 13.593}, "sites": [["Ce", "2c", 0.25, 0.25, 0.0911], ["Bi", "2c", 0.25, 0.25, 0.6253], ["O", "2a", 0.75, 0.25, 0], ["S", "2c", 0.25, 0.25, 0.3855], ["S", "2c", 0.25, 0.25, 0.813]], "relaxed_in": "r²SCAN+rVV10", "starting_structure": "a calculated one from the Materials Project"}, "ground_state": {"method": "r²SCAN+rVV10", "program": "dft", "energy_above_hull_meV_per_atom": 6, "magnetic_order": "ferromagnetic", "kind_of_order_is_decided_in_this_method": false}, "notes_on_the_results": {"notes": ["The forces are those of the ferromagnetic state that was calculated, at 0 K. Its spins then have less symmetry than the crystal, so the fit averages the force constants over their domains, and misses the harmonic forces by 3.8%. Heat that the spins carry is left out, and so is their scattering of phonons. That scattering would lower the lattice's part, above all where the spins are disordered.", "In r²SCAN+rVV10 the crystal has no gap, or one of under 0.1 eV. Heat that electrons carry, which is most of a good metal's, is left out, and so is their scattering of phonons. In our test, InAs, InSb and black phosphorus, whose calculated gaps are under 0.1 eV, came within 13% of their measured conductivities. Cu, TiC and θ-TaN came within 15% of the lattice's part in published calculations that have that scattering, but W was 4 times as high. Al was about 2 to 3.5 times as high as published even without it. TiN, HfN, TaC and NbC, which were checked for their high values, were 4 to 9 times as high as published lattice parts.", "The conductivity would be 12% higher without four-phonon scattering, and 10% lower in the relaxation-time approximation.", "Our own correction for the longest sound waves, which phono3py's mesh samples poorly, gives 3% of the conductivity.", "The grains' walls are taken to scatter every phonon. The conductivity in grains includes 0.35 W/(m K) of tunnelling, which was calculated again with the walls' scattering added to the modes' widths. The values by axis within one grain include tunnelling.", "Tunnelling isn't calculated again for the mean values without four-phonon scattering and with one isotope of each element, but is held at 0.35 W/(m K).", "By the fitted force constants, the lowest optical mode at Γ is 32 cm⁻¹, moving the atoms mostly perpendicular to c, with 83% of its kinetic energy on Bi and 17% on S (16% on S1); and the lowest mode of the waves that double the cell, at Z, is 13 cm⁻¹, moving the atoms mostly perpendicular to c, with 46% of its kinetic energy on Ce, 31% on Bi and 18% on S. Under 40 cm⁻¹ the fit can be off by tens of cm⁻¹, and can hide a weak instability. A mode can be low because its atoms are heavy, so these shares needn't show which atom is held most loosely.", "At 300 K its phonons are strongly damped. Heat then also shifts their frequencies, which is left out, and can change the value by a third or more.", "The fitted force constants give no imaginary phonon.", "Its harmonic spectrum, by frozen waves, isn't settled, since shifts of the atoms by about 0.003 Å changed the energy or the moments by more than harmonic forces allow. So its stability isn't known, and the same may have spoilt the numbers here.", "The remaining notes are on the crystal's structure and ground state.", "The magnetic order is undecided, since the lowest states are too close to rank with confidence.", "A distortion to a lower symmetry strains the crystal by up to 0.4%, which is averaged out in the structure that is given."]}, "run_times": {"this_property": ["Drawing of randomly displaced supercells: 1 s on 4 vCPUs (AMD EPYC).", "r²SCAN+rVV10 single point, 48 runs (spin-polarised): from 3.1 min (60 atoms, 18 k-points) to 33 min (100 atoms, 30 k-points) on 16 vCPUs (AMD EPYC), summing to 11 h.", "phono3py and FourPhonon, phonon Boltzmann transport with three-phonon scattering and randomly sampled four-phonon processes, after a fit of force constants to given forces (10 atoms, 845 three-phonon q-points): 2.7 min on 16 vCPUs (AMD EPYC).", "Together these used 178 vCPU-hours."]}}